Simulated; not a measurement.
{"formula": "ZnCl2", "space_group": "P4_2/nmc", "property": "dielectric response", "method": {"name": "r²SCAN perturbation theory for the field, and r²SCAN+rVV10 finite displacements for the vibrations, at 0 K", "program": "dft", "known_error": "In our tests against measurements, in r²SCAN, electronic permittivities of main-group and closed-shell compounds were typically 4% too high (65 crystals), and static ones under 20 were 4% off (85, mostly measured at room temperature)."}, "notes": ["The indices and the reflectance, at normal incidence, hold well below the gap and above the vibrations, and the polarisability is by Clausius and Mossotti's relation. A single permittivity is a mean over directions, and the single index and the reflectance follow from the mean electronic permittivity. The principal indices are listed lowest first, and the birefringence is their spread.", "Tensors have x along a and y in the plane of a and b, and a Born tensor is that of the atom at its site's listed position, with a row for each direction of the field.", "The listed frequencies are harmonic, at Γ and transverse, with each degenerate set given once. Stability away from Γ wasn't calculated.", "The remaining notes are on the crystal's structure and ground state.", "The gap of a halide in r²SCAN+rVV10 is typically 25 to 35% too narrow, by our tests."], "structure": {"origin_choice": 2, "cell": {"a": 3.661, "c": 10.553}, "sites": [["Zn", "2a", 0.75, 0.25, 0.75], ["Cl", "4d", 0.25, 0.25, 0.1222]], "relaxed_in": "r²SCAN+rVV10", "starting_structure": "a calculated one from the Materials Project"}, "values": {"static_permittivity": 5.9, "electronic_permittivity": 3.04, "ionic_permittivity": 2.86, "refractive_index": 1.74, "principal_refractive_indices": [1.699, 1.764, 1.764], "birefringence": 0.065, "reflectance_below_the_gap": 0.073, "electronic_polarisability_Å3_per_formula_unit": 6.83, "static_permittivity_tensor": [[7.1, 0, 0], [0, 7.1, 0], [0, 0, 3.51]], "electronic_permittivity_tensor": [[3.11, 0, 0], [0, 3.11, 0], [0, 0, 2.89]], "born_charges_e": [{"site": "Zn", "mean": 1.96, "tensor": [[2.16, 0, 0], [0, 2.16, 0], [0, 0, 1.57]]}, {"site": "Cl", "mean": -0.98, "tensor": [[-0.55, 0, 0], [0, -1.61, 0], [0, 0, -0.78]]}], "infrared_active_frequencies_cm-1": [79, 266, 284], "permittivity_that_each_adds": [1.82, 0.84, 0.21], "other_optical_frequencies_cm-1": [40, 54, 88, 243, 255, 274, 317], "highest_polar_longitudinal_frequency_cm-1": 318}, "measured": ["Measured on ZnCl2 (uniaxial): refractive index 1.687 (at 589 nm, single value).", "Measured on ZnCl2 (α, I-42d): refractive index 1.687 (at 589 nm, lower of two principal indices)."], "ground_state": {"method": "r²SCAN+rVV10", "program": "dft", "energy_above_hull_meV_per_atom": 0, "magnetic_order": "none"}, "notes_on_the_results": {"notes": ["Of the 2.86 that the ions add to the mean permittivity, 1.82 comes from the vibration at 79 cm⁻¹ (kinetic energy 77% Cl and 23% Zn) and 0.84 from that at 266 cm⁻¹ (71% Cl and 29% Zn). The polar vibrations' mean frequency, weighted by what each adds and taken over inverse squares, is 97 cm⁻¹.", "The lowest optical vibration's kinetic energy is 58% Zn and 42% Cl, and the highest one's 51% Cl and 49% Zn.", "The structure's symmetry forbids piezoelectricity."]}, "run_times": {"this_property": ["r²SCAN+rVV10 finite-difference Γ-point phonons with their ground state (6 atoms, 100 k-points): 21 s on 16 vCPUs (Intel Xeon).", "r²SCAN DFPT permittivity and Born charges with their ground state (6 atoms, 100 k-points, further k-points of its own for the field's response): 30 s on 4 vCPUs (Intel Xeon).", "Together these used 7.6 vCPU-minutes."]}}